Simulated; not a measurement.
{"formula": "Mg2CoSn2", "space_group": "P2_1/m", "property": "electric field gradients and quadrupole couplings", "method": {"name": "r²SCAN", "program": "dft", "known_error": "In our tests on 74 crystals, none a known magnet or with a U, 83 quadrupole couplings lay typically 10% from the measured ones, but small ones can be far off, and in four salts with nearly degenerate d orbitals Fe's Mössbauer splittings were mostly 1.6 to 3 times too large."}, "notes": ["The gradients are for atoms at rest. Vzz is the tensor's principal value of largest size. A coupling is the size of eQVzz/h, for the isotope's tabulated quadrupole moment Q (Stone, IAEA, INDC(NDS)-0833, 2021). A site's number counts its element's sites in the structure's order.", "Spin–orbit coupling is left out, which can move the gradients at and beside Sn. In our tests it moved some heavy elements' by next to nothing, and Bi's in Bi₂Se₃ by over half.", "The gradients are those of the magnetic state, whose order, uneven filling of the orbitals or slight distortion can give a site a gradient or an asymmetry that the structure's symmetry forbids. Where it makes a site's atoms differ, the largest is given. An NQR line leaves out the hyperfine field of that order, which would split it.", "The remaining notes are on the crystal's structure and ground state.", "r²SCAN puts the magnetic metals Cr, Fe and Co too low in energy beside many of their compounds, so one that has been made can seem unstable, most of all where that element is among its competing phases. r²SCAN puts grey tin, the reference for Sn, about 0.1 eV per atom too far below white tin, the metal (against the real difference in Mehl et al., arXiv:2010.07168). So a metal's formation energy can be about 0.1 eV too high for each Sn atom, as our fit to measured intermetallics also finds, with a wide scatter. That changes its energy above the hull only where elemental Sn is a competing phase."], "caution": "Some of these results are doubtful; see the notes after them.", "values": {"sites": {"Mg1": {"Vzz_1e21_V_per_m2": -1.67, "asymmetry": 0.06, "isotope": "25Mg", "quadrupole_coupling_size_MHz": 8.03, "highest_NQR_line_MHz": 2.41}, "Mg2": {"Vzz_1e21_V_per_m2": 1.46, "asymmetry": 0.06, "isotope": "25Mg", "quadrupole_coupling_size_MHz": 7.03, "highest_NQR_line_MHz": 2.11}, "Co": {"Vzz_1e21_V_per_m2": 1.93, "asymmetry": 0.28, "Vzz_axis": "along its bonds to Mg and Sn", "isotope": "59Co", "quadrupole_coupling_size_MHz": 19.6, "highest_NQR_line_MHz": 4.17}, "Sn1": {"Vzz_1e21_V_per_m2": -15.7, "asymmetry": 0.29}, "Sn2": {"Vzz_1e21_V_per_m2": 17.6, "asymmetry": 0.04}}}, "structure": {"cell": {"a": 5.935, "b": 4.239, "c": 8.404, "beta": 95.86}, "sites": [["Mg", "2e", 0.1417, 0.25, 0.1275], ["Mg", "2e", 0.2511, 0.25, 0.6401], ["Co", "2e", 0.4775, 0.25, 0.3775], ["Sn", "2e", 0.6334, 0.25, 0.1049], ["Sn", "2e", 0.7576, 0.25, 0.6248]], "relaxed_in": "r²SCAN", "starting_structure": "a guess, made by putting other elements into a known structure and scaling its cell"}, "ground_state": {"method": "r²SCAN", "program": "dft", "energy_above_hull_meV_per_atom": 110, "magnetic_order": "antiferromagnetic"}, "notes_on_the_results": {"notes": ["By Löwdin's projections, Co's d orbitals hold 8.17 electrons, and dxy + dx²−y² − (dxz + dyz)/2 − dz² is +0.07, with z along the axis of Vzz. These counts move charge from anions to cations, so they compare only between sites with like neighbours, and to about 0.03 electron. A positive imbalance makes Vzz more positive, but uneven p orbitals, which aren't counted, often outweigh it.", "At Mg1, Mg2, Sn1 and Sn2, a coarser mesh of k-points may change the gradient by up to a quarter, or by 0.04 × 10²¹ V/m² where it is small.", "The remaining notes are on the crystal's structure and ground state.", "The crystal's relaxation began in space group C2/m with 10 atoms in the primitive cell, and didn't keep that symmetry.", "DFT often gives a metal weak moments that the real one lacks, so this one's may not be real.", "Against the structure on which the magnetic orders were first compared, the lowest one's relaxation strains the crystal by up to 27.2% and shifts atoms by up to 0.81 Å."]}, "run_times": {"this_property": ["r²SCAN single point with electric field gradients, 2 runs (20 atoms, spin-polarised): 2.1 min (210 k-points) and 4.2 min (504 k-points) on 16 vCPUs (AMD EPYC).", "r²SCAN single point (20 atoms, 240 k-points, spin-polarised): 3.5 min on 16 vCPUs (AMD EPYC).", "Together these used 2.6 vCPU-hours."]}}